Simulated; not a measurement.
{"formula": "LiPaSnS4", "space_group": "Imma", "property": "spin–orbit splittings at the band edges", "method": {"name": "r²SCAN with spin–orbit coupling", "program": "dft", "known_error": "In our tests on 11 semiconductors with no atom heavier than tellurium, r²SCAN's split-off energies were typically 5% under the measured ones (in Carrier and Wei, arXiv:cond-mat/0403409), while its gaps are usually too narrow, and its spin splittings have had only one test against measurement (Sakano et al., arXiv:1205.3005)."}, "notes": ["The bands, and so the gap, were made self-consistent with spin–orbit coupling, with no atom moved.", "The crystal has an inversion, which with time reversal keeps every level twofold, so no band's spins are split.", "Coordinates of k are in the reciprocal axes of the conventional cell.", "The remaining notes are on the crystal's structure and ground state.", "Few compounds of Pa have been made, so a missing competing phase is likelier than usual.", "With spin–orbit coupling a gap in r²SCAN+rVV10 is usually too narrow, so it needn't be nearer the real one than the gap without."], "caution": "The crystal's structure or ground state is in some doubt; see the notes after the results.", "structure": {"cell": {"a": 7.733, "b": 8.077, "c": 11.587}, "sites": [["Li", "4e", 0, 0.25, 0.6416], ["Pa", "4a", 0, 0, 0], ["Sn", "4c", 0.25, 0.25, 0.25], ["S", "8h", 0, 0.0027, 0.7775], ["S", "8i", 0.232, 0.25, 0.0049]], "relaxed_in": "r²SCAN+rVV10", "starting_structure": "a calculated one from the Alexandria database"}, "values": {"r²SCAN_gap_without_the_coupling_eV": 0.7, "r²SCAN_gap_with_the_coupling_eV": 0.52, "valence_top_at": "zone-boundary point k = (0, 0, 1)", "conduction_bottom_at": "Γ", "valence_spin_splitting_meV": 0, "valence_spin_splitting_coefficient_α_eV_Å": 0, "conduction_spin_splitting_meV": 0, "conduction_spin_splitting_coefficient_α_eV_Å": 0}, "ground_state": {"method": "r²SCAN+rVV10", "program": "dft", "energy_above_hull_meV_per_atom": 67, "magnetic_order": "none"}, "notes_on_the_results": {"notes": ["Without the coupling, neither edge is a threefold level that lies clear of the other bands, so no split-off energy is given.", "The remaining notes are on the crystal's structure and ground state.", "At its size, the gap in r²SCAN+rVV10 is typically 20 to 40% too narrow, by our tests, and can be under half the real one."]}, "run_times": {"this_property": ["r²SCAN single point, 2 runs (14 atoms): 19 s (3×3×3 k-mesh) and 22 s (5×5×5 k-mesh) on 4 vCPUs (Intel Xeon).", "r²SCAN single point with band energies (14 atoms, 72 k-points, bands at 93 k-points): 18 s on 16 vCPUs (Intel Xeon).", "r²SCAN single point with band energies, 2 runs (14 atoms, 72 k-points): 19 s (bands at 23 k-points) and 24 s (bands at 7 k-points) on 4 vCPUs (Intel Xeon).", "r²SCAN+SOC single point with band energies (14 atoms, 48 k-points, with a search for the band edges over many further k-points): 21 s on 16 vCPUs (Intel Xeon).", "Together these used 16 vCPU-minutes."]}}